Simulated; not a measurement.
{"formula": "CuMgScS3", "space_group": "P2_1/m", "property": "effective masses", "method": {"name": "r²SCAN without spin–orbit coupling or phonons, as the bare bands' conductivity masses, averaged over each edge's carriers at 300 K", "program": "The DFT code and BoltzTraP2 26.3.1"}, "notes": ["A carrier's mass is the harmonic mean over directions.", "The distance to the next band is the least at one k-point, among the states within 0.1 eV of the edge.", "Coordinates of k are in the reciprocal axes of the conventional cell.", "The remaining notes are on the crystal's structure and ground state.", "r²SCAN puts Cu's and Ag's filled d levels too high, so such a compound's gap is typically 0.6 to 1.1 eV too narrow, and can close."], "caution": "Some of these results are doubtful; see the notes after them.", "values": {"electron_mass_mₑ": 0.59, "electron_masses_by_direction_mₑ": {"along b": 0.4, "at 2° from a": 0.42, "at 2° from the normal to the ab plane": 4.7}, "electron_density_of_states_mass_mₑ": 0.82, "effective_density_of_conduction_states_at_300_K_per_cm3": 1.9e+19, "conduction_bottom_at": "zone-boundary point k = (0, 0, 0.5)", "distance_to_the_next_conduction_band_eV": 0.32, "hole_mass_mₑ": 0.89, "hole_masses_by_direction_mₑ": {"along b": 0.33, "at 3° from a": 3.2, "at 3° from the normal to the ab plane": 47}, "hole_density_of_states_mass_mₑ": 2.4, "effective_density_of_valence_states_at_300_K_per_cm3": 9.3e+19, "valence_top_at": "Γ", "distance_to_the_next_valence_band_eV": 0.41}, "structure": {"cell": {"a": 7.115, "b": 3.599, "c": 8.578, "beta": 102.02}, "sites": [["Cu", "2e", 0.0931, 0.25, 0.0827], ["Mg", "2e", 0.2163, 0.25, 0.7737], ["Sc", "2e", 0.6811, 0.25, 0.6718], ["S", "2e", 0.0686, 0.25, 0.3416], ["S", "2e", 0.5879, 0.25, 0.3533], ["S", "2e", 0.7326, 0.25, 0.9809]], "relaxed_in": "r²SCAN", "starting_structure": "a calculated one from the Open Quantum Materials Database"}, "ground_state": {"method": "r²SCAN", "program": "dft", "energy_above_hull_meV_per_atom": 109, "magnetic_order": "none"}, "notes_on_the_results": {"notes": ["The gap of these bands, 0.71 eV, is well under HSE06's with spin–orbit coupling, 1.47, so their edges may be other states than the real ones, or have other shapes."], "on_the_method": {"known_error": "These bands' gap is far from HSE06's, which our tests don't cover, and a light band's mass can then be off by a factor of two or more."}}, "run_times": {"this_property": ["r²SCAN single point with band energies, 6 runs (12 atoms, 100 k-points): from 9 s (bands at 107 k-points) to 13 s (bands at 320 k-points) on 16 vCPUs (AMD EPYC), summing to 67 s.", "BoltzTraP2, band interpolation and Boltzmann transport (12 atoms, 4 bands, 601 irreducible k-points): 25 s on 4 vCPUs (AMD EPYC).", "Together these used 20 vCPU-minutes."]}}